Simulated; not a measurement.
{"formula": "BaB4O7", "space_group": "Pnma", "property": "surface energy and band edges", "of": {"face": "(1 0 1)", "termination": "B2O3, with BaO2 at 0.25 Å beneath it as cut"}, "method": {"name": "r²SCAN on a slab, with HSE06 for the band edges that are marked so", "program": "dft", "known_error": "In our tests on ten faces, ionisation energies were on average 0.4 eV off in HSE06 and 0.8 in r²SCAN, and up to 1.1 and 1.7 too low (MgO), and seven faces' affinities 0.3 and 0.4 eV off on average, and up to 0.9 and 1.2; the surface energy is untested."}, "notes": ["The band edges are the crystal's own, and leave out the face's states in the gap.", "The cut breaks 14.6 Ba–O (2.70 to 3.11 Å) and 7.3 B–O (1.55 to 1.58 Å) bonds per nm², for the two new faces together.", "The slab is bare and stoichiometric. A learned potential (PET-OMat) chose its cut and starting positions, from which r²SCAN relaxed it, with its middle held. A reconstruction may have been missed.", "The remaining notes are on the crystal's structure and ground state.", "The measured crystal that matches it was made under high pressure, and may be only metastable at normal pressure.", "The gap in r²SCAN is typically 20 to 30% too narrow, by our tests."], "caution": "Some of these results are doubtful; see the notes after them.", "values": {"surface_energy_J_per_m2": 0.64, "ionisation_energy_eV": 6.35, "electron_affinity_eV": -0.85, "ionisation_energy_hse06_eV": 7.2, "electron_affinity_hse06_eV": -1.19, "gap_at_face_eV": 5.64, "empty_surface_states_below_conduction_bottom_eV": 1.56, "tensile_surface_stress_averaged_over_directions_N_per_m": 0.4, "outer_atoms_move_out_from_slab_middle_A": {"O": {"least": -0.23, "greatest": -0.12}, "B": -0.37}}, "structure": {"cell": {"a": 9.014, "b": 10.997, "c": 4.306}, "sites": [["Ba", "4c", 0.1473, 0.25, 0.2297], ["B", "8d", 0.0894, 0.6264, 0.2062], ["B", "8d", 0.1578, 0.0005, 0.7216], ["O", "4c", 0.3665, 0.25, 0.7861], ["O", "8d", 0.0634, 0.1045, 0.7041], ["O", "8d", 0.1089, 0.6059, 0.8748], ["O", "8d", 0.1957, 0.538, 0.3777]], "relaxed_in": "r²SCAN", "starting_structure": "a measured one from the Crystallography Open Database", "slab": {"atoms": 240, "thickness_A": 19.4, "surface_cell": {"a": 9.99, "b": 11.0, "gamma": 90.0}}}, "ground_state": {"method": "r²SCAN", "program": "dft", "energy_above_hull_meV_per_atom": 0, "magnetic_order": "none"}, "notes_on_the_results": {"notes": ["The lowest of the face's empty states lies only 0.71 eV under the vacuum level, and so may reach well outside the face.", "The gap is wider than any in our tests, so the band edges may be off by more than in those."]}, "run_times": {"this_property": ["The learned potential PET-OMat, first guess at the structure, which DFT may not use (48 atoms): 16 s on 4 vCPUs (Intel Xeon).", "The learned potential PET-OMat, screening and relaxations of candidate slabs, 5 runs: from 14 s (at most 128 atoms) to 30 min (at most 200 atoms, 9 faces) on 16 vCPUs (AMD EPYC), summing to 52 min.", "r²SCAN relaxation in a fixed cell, 8 runs (cell with vacuum): from 48 s (96 atoms, 8 k-points, 7 steps) to 2.2 min (240 atoms, 4 k-points, 9 steps) on 16 vCPUs (AMD EPYC), summing to 11 min.", "r²SCAN single point, 13 runs: from 13 s (48 atoms, 42 k-points) to 2.0 min (240 atoms, 6 k-points, cell with vacuum) on 16 vCPUs (AMD EPYC), summing to 11 min.", "r²SCAN single point, 2 runs (48 atoms): 21 s (30 k-points) and 26 s (36 k-points) on 4 vCPUs (AMD EPYC).", "r²SCAN single point with band energies, 4 runs (cell with vacuum): from 94 s (144 atoms, 10 k-points, bands at 21 k-points) to 4.9 min (240 atoms, 6 k-points, bands at 12 k-points) on 16 vCPUs (AMD EPYC), summing to 12 min.", "r²SCAN single point with band energies, 2 runs (48 atoms, bands at 1 k-point): 16 s (12 k-points) and 17 s (20 k-points) on 4 vCPUs (AMD EPYC).", "HSE06 single point with band energies (48 atoms, 12 k-points, bands at 2 k-points): 34 s on 16 vCPUs (AMD EPYC).", "HSE06 single point, 4 runs (cell with vacuum): from 96 s (96 atoms, 6 k-points) to 3.7 min (144 atoms, 4 k-points) on 16 vCPUs (AMD EPYC), summing to 12 min.", "Together these used 27 vCPU-hours.", "These runs were for 4 cuts of its faces together."]}}